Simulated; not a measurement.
{"formula": "La3FeAlS7", "space_group": "P6_3", "property": "lattice thermal conductivity", "of": {"temperature_K": 600}, "method": {"name": "the phonons' Boltzmann equation with three-phonon, four-phonon and isotope scattering but none by spins, and wave-like tunnelling between branches, on forces from r²SCAN", "program": "The DFT code, phono3py 4.13 and FourPhonon 1.3, with our own scripts for the force constants", "known_error": "In our tests near 300 K, some in PBEsol, crystals that were too anharmonic for this method or had imaginary modes came out at 0.3 to 4 times the measured value."}, "notes": ["The crystal is taken as perfectly ordered, and any mixing of its elements on one kind of site, as in a solid solution, would usually lower the conductivity, and greatly if their masses differ widely.", "An element's sites are numbered in the order in which the structure lists them.", "Wavevectors q are in the reciprocal axes of the conventional cell.", "The remaining notes are on the crystal's structure and ground state.", "r²SCAN can choose the wrong magnetic order, or give one to a crystal that really has none."], "caution": "Some of these results are doubtful; see the notes after them.", "values": {"conductivity_W_per_m_K": null}, "structure": {"cell": {"a": 10.193, "c": 6.088}, "sites": [["La", "6c", 0.1406, 0.3738, 0], ["Fe", "2a", 0, 0, 0.2927], ["Al", "2b", "1/3", "2/3", 0.4209], ["S", "2b", "1/3", "2/3", 0.7849], ["S", "6c", 0.0871, 0.2284, 0.5481], ["S", "6c", 0.1014, 0.5815, 0.2764]], "relaxed_in": "r²SCAN", "starting_structure": "a calculated one from the Materials Project"}, "ground_state": {"method": "r²SCAN", "program": "dft", "energy_above_hull_meV_per_atom": 0, "magnetic_order": "antiferromagnetic", "kind_of_order_is_decided_in_this_method": false}, "notes_on_the_results": {"notes": ["The conductivity isn't settled, since at 600 K the calculated widths of its phonons are on average 11.2% of their frequencies, and we trust this perturbation theory only up to 8%. The fitted force constants give no imaginary phonon.", "The solution itself came to 0.62 W/(m K), as a mean over directions. That and the figures below may be far off, and count as no values. In our tests, crystals that were too anharmonic mostly came out at 0.4 to 0.9 times their measured conductivities, but CuI at 4 times. The force constants were fitted to the forces in 30 randomly displaced supercells, with Born charges found by perturbation theory with PBEsol+U, on the crystal as relaxed in that, with a U of 3.5 eV on Fe.", "By direction, the solution came to 0.55 W/(m K) in the plane of a and b, and 0.75 along c.", "The forces are those of the antiferromagnetic state that was calculated, at 0 K. Its spins then have less symmetry than the crystal, so the fit averages the force constants over their domains, and misses the harmonic forces by 1.6%. Heat that the spins carry is left out, and so is their scattering of phonons. That scattering would lower the lattice's part, above all where the spins are disordered. In our test at 300 K, MnF₂, MnO and MnTe, and NiO and Fe₂O₃ with a U, came out at 0.7 to 1.4 times their measured conductivities, but Cr₂O₃ at 3.4 times.", "The heat capacity is 1.77 MJ/(m³ K). In displacements as large as classical thermal motion's, the cubic forces are 26% of the harmonic ones. The strongest bonds set that figure, which says little of a loosely held atom. Over all the modes, most of which carry little heat, the phonons' widths are on average 11.2% of their frequencies. Four-phonon collisions make 21% of the scattering of those that carry the heat.", "Half of the heat is carried by phonons below 35 cm⁻¹, and nine tenths below 129, in a spectrum that reaches 491 and whose widest gap runs from 358 to 425. Half is carried by free paths of over 8.5 nm, in modes that hold 0.27% of the heat capacity. Half is carried by phonons that are faster than 2.4 km/s, and half by those that live longer than 3.1 ps. These medians follow whichever modes still carry the heat, so more scattering can raise them.", "By frequency, in steps of 20 cm⁻¹ from zero, the shares of the heat are 12, 45, 20, 8, 3, 2, 2, 1, 2 and 1%, with 4% above 200. By branch, counted from the lowest at each wavevector, the first 6 carry 15, 25, 33, 2, 2 and 2%, and the other 66 together 21%.", "These are the 8 modes with the largest shares of the heat on this mesh of 275 wavevectors, each with its number of equivalent wavevectors, its frequency, speed and lifetime, and their joint share: branch 3 at q = (0, 0, 1/11), ×2, 22 cm⁻¹, 4.3 km/s, 25 ps, 11.3%; branch 2 at q = (1/5, 0, 0), ×6, 21 cm⁻¹, 2.6 km/s, 13 ps, 10.3%; branch 3 at q = (1/5, 0, 1/11), ×12, 41 cm⁻¹, 4.0 km/s, 3.2 ps, 9.7%; branch 3 at q = (1/5, 0, 0), ×6, 33 cm⁻¹, 4.0 km/s, 3.4 ps, 6.5%; branch 1 at q = (1/5, 0, 1/11), ×12, 18 cm⁻¹, 2.2 km/s, 4.1 ps, 3.8%; branch 1 at q = (0, 0, 1/11), ×2, 9 cm⁻¹, 2.8 km/s, 17 ps, 3.3%; branch 3 at q = (0, 0, 2/11), ×2, 43 cm⁻¹, 4.1 km/s, 6.3 ps, 2.4%; branch 2 at q = (2/5, 0, 1/11), ×12, 37 cm⁻¹, 2.4 km/s, 2.8 ps, 2.2%. The modes nearest Γ also stand for the longer waves that the mesh misses, so their shares, and those of the lowest frequencies, depend on the mesh. The four-phonon rates are sampled at random, so the lifetime and share of a mode that is scattered mostly that way can be far off.", "It would be 13% higher without four-phonon scattering, the same with one isotope of each element, and the same by relaxation times. Tunnelling between modes gives 53% of it, or 0.33 W/(m K), which is left out of the shares of the heat above. Our own correction for the longest sound waves, which phono3py's mesh samples poorly, gives 8% of the conductivity. In grains of 100 nm, whose walls scatter every phonon, it is 0.57 W/(m K), or 92% as much. Of the heat in those grains, tunnelling aside, half is carried below 40 cm⁻¹ and nine tenths below 141, and the lowest three branches carry 68%. With the bulk crystal's tunnelling, the conductivity within such a grain is 0.52 W/(m K) along a, 0.52 along b and 0.67 along c. Tunnelling isn't calculated again for the mean values without four-phonon scattering, with one isotope of each element and in grains, but is held at 0.33 W/(m K).", "By the fitted force constants, the lowest optical mode at Γ is 52 cm⁻¹, moving the atoms mostly perpendicular to c, with 81% of its kinetic energy on La and 16% on S (11% on S2); and the lowest mode of the waves that double the cell, at M, is 28 cm⁻¹, moving the atoms mostly perpendicular to c, with 73% of its kinetic energy on La and 23% on S (12% on S3). Under 40 cm⁻¹ the fit can be off by tens of cm⁻¹, and can hide a weak instability.", "At 600 K its phonons are strongly damped. Heat then also shifts their frequencies, which is left out, and can change the value by a third or more.", "A separate calculation of its harmonic spectrum, by frozen waves, found no imaginary mode at its own wavevectors.", "The remaining notes are on the crystal's structure and ground state.", "The magnetic order is undecided, since the states that were compared may fill their orbitals differently.", "A distortion to a lower symmetry strains the crystal by up to 0.6% and shifts atoms by up to 0.04 Å, which is averaged out in the structure that is given.", "Without a U, the gap in r²SCAN of a compound with moments on an open d shell can be several times too narrow."]}, "run_times": {"this_property": ["Drawing of randomly displaced supercells: 3 s on 4 vCPUs (AMD EPYC).", "r²SCAN single point, 32 runs (spin-polarised): from 3.1 min (192 atoms, 1 k-point) to 21 min (144 atoms, 2×2×2 k-mesh) on 16 vCPUs, summing to 4.6 h.", "r²SCAN single point, 2 runs (240 atoms, 2×2×2 k-mesh, spin-polarised): 31 to 73 min each on 32 vCPUs (Intel Xeon).", "PBEsol+U single point, 4 runs (spin-polarised): from 56 s (24 atoms, 80 k-points) to 1.9 min (48 atoms, 40 k-points) on 16 vCPUs (AMD EPYC), summing to 5.0 min.", "PBEsol+U search for the lowest filling of the orbitals (48 atoms, 4 k-points, spin-polarised, light settings): 5.9 min on 4 vCPUs (AMD EPYC).", "PBEsol+U relaxation (48 atoms, 12 k-points, spin-polarised, 7 steps): 1.9 min on 16 vCPUs (AMD EPYC).", "PBEsol+U single point with band energies, 3 runs (24 atoms, 80 k-points, spin-polarised): from 99 s (bands at 52 k-points) to 2.0 min (bands at 70 k-points) on 16 vCPUs (AMD EPYC), summing to 5.3 min.", "PBEsol+U DFPT permittivity and Born charges with their ground state (24 atoms, 32 k-points, 256-point k-mesh for the field's response in a reduced basis, spin-polarised): 12 min on 32 vCPUs (Intel Xeon).", "phono3py and FourPhonon, phonon Boltzmann transport with three-phonon scattering and randomly sampled four-phonon processes, after a fit of force constants to given forces (24 atoms, 275 three-phonon q-points): 3.1 min on 16 vCPUs (AMD EPYC).", "Together these used 140 vCPU-hours."]}}